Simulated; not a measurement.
{"formula": "MoNi9Ga2", "space_group": "P4/mmm", "property": "optical response and colour of a metal", "method": {"name": "r²SCAN", "program": "dft", "known_error": "In our tests on 21 metals, its reflectance near 633 nm missed the measured one by 4 percentage points in the median, but by 19 to 28 in copper, TiN and AuAl₂, and in an earlier test by 38 in VN."}, "notes": ["The spectrum is that of independent particles, without local fields or spin–orbit coupling. The free electrons' damping isn't calculated, but taken as 0.1 eV. The transitions between bands are smeared by 0.1 eV, and their lifetimes, which would smooth peaks and dips, are left out.", "A reflectance is a flat surface's at normal incidence, and the colour is that of its mirror reflection in daylight. They and ε are means over polarisations. The film is free-standing and has that mean ε, and the sunlight is AM1.5G. The sphere is far smaller than the wavelength, and a value for a range is a mean over photon energy.", "The lowest plasmon is taken as the first energy at which ε₁ rises through zero with an ε₂ under 2, or under 5 if that zero is sharp. The strongest peak of energy loss can lie far higher. Over 8 eV ε₁ often grazes zero, so the plasmon can be many eV wide, and another zero could have counted. Its energy hasn't been tested against measurement."], "values": {"unscreened_plasma_energy_of_free_electrons_eV": 2.29, "least_unscreened_plasma_energy_over_polarisations_eV": 1.74, "polarisation_of_plasmon_and_onset": "across c", "lowest_plasmon_eV": 16.41, "interband_onset_eV": null, "reflectance_percent": {"450 nm": 63, "550 nm": 65, "633 nm": 66, "650 nm": 67}, "permittivity_at_633_nm": {"ε1": -8.9, "ε2": 33}, "interband_ε2": {"0.5 eV": 68, "0.75 eV": 67, "1 eV": 70, "1.25 eV": 68, "1.5 eV": 52, "2 eV": 32, "3 eV": 15, "5 eV": 7.3}, "plasmonic_quality_−ε1/ε2_at_633_nm": 0.27, "colour_CIELAB": {"L*": 85, "a*": 1, "b*": 2, "C*": 2}, "sunlight_absorbed_by_an_opaque_piece_percent": 33, "daylight_through_a_10_nm_film_percent": 15, "width_of_hyperbolic_range_eV": 0.0, "absorption_of_a_small_sphere_in_water_um2_per_um3": {"400 to 700 nm": 12, "700 to 1350 nm": 2.5}, "mean_interband_ε2_from_800_to_2500_nm": 66}, "structure": {"cell": {"a": 3.563, "c": 10.598}, "sites": [["Mo", "1a", 0, 0, 0], ["Ni", "1c", 0.5, 0.5, 0], ["Ni", "2e", 0, 0.5, 0.5], ["Ni", "2h", 0.5, 0.5, 0.3339], ["Ni", "4i", 0, 0.5, 0.1665], ["Ga", "2g", 0, 0, 0.3387]], "relaxed_in": "r²SCAN", "starting_structure": "a calculated one from the Alexandria database"}, "ground_state": {"method": "r²SCAN", "program": "dft", "energy_above_hull_meV_per_atom": 0, "magnetic_order": "none"}, "notes_on_the_results": {"notes": ["The free electrons' plasma energy is 2.29 eV (2.5 across c and 1.7 along c). The plasmon is given for light polarised across c, where the crystal conducts best. That polarisation's ε₁ first rises through zero at 0.22 eV, but with an ε₂ of 83 that is too damped to count as a plasmon. The lowest zero that is sharp, or has little loss, is the plasmon at 16.41 eV.", "Up to 8 eV, the mean ε₂ of the transitions between bands has a local peak of 76 at 1.1 eV. For light polarised across c, the ε₂ of the transitions between bands is already over 1 at 0.3 eV, the lowest energy that is looked at, so no onset is given. A clear window, in which it stays under 1 just above the plasmon, is looked for only where the plasmon lies under 5 eV.", "At 633 nm, depending on the polarisation, it reflects 67% across c and 64% along c, a contrast of 3 points.", "The absorption of a small sphere of it in water has no strong, clear peak between 0.5 and 5 eV, but rises to 71 μm² per μm³ by 5 eV. The sphere's plasmon needs ε₁ near −3.5 and a small ε₂.", "From 1.27 eV to 1.63 eV, ε₁ is negative for one polarisation and positive for another. But to count as hyperbolic it has to be larger in size than ε₂ in both, and no such range is 0.05 eV wide. Within that stretch it comes nearest at 1.52 eV, where ε is −14 + 53i across c and 4.7 + 46i along c."]}, "run_times": {"this_property": ["r²SCAN single point with independent-particle optics (12 atoms, 432 k-points, 198 bands, k·p interpolation between the k-points): 3.0 min on 4 vCPUs (AMD EPYC)."]}}